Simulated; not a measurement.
{"formula": "Cs2SnI6", "space_group": "Fm-3m", "property": "the electronic and static permittivities, Born charges and optical vibrations at Γ", "method": {"name": "the dielectric response, starting from the crystal as relaxed in RPBE", "program": "our DFT code", "run_in": "RPBE", "as_run": ["Our DFT code calculated the response to a field and the vibrations at Γ by perturbation theory in RPBE, for the relaxed crystal."], "by_quantity": ["birefringence: RPBE, of the electrons alone, at long wavelengths; in size", "refractive index: RPBE, of the electrons alone, at long wavelengths"], "in_general": "Perturbation theory gives the electronic permittivity and, except in most magnets, the Born charges. Where it can't take the ground state's functional, another stands in. Harmonic vibrations give the ions' part. Against measurements, r²SCAN's electronic permittivity was typically 5% off (HSE06's 2%), at worst 31% high or 66% low, and the top frequency 3%. Across 120 crystals, r²SCAN's static permittivity was typically 4% off below 20, and 21% above. Our DFT code gives the electrons' response and force constants. A repeat uses VASP. Our own scripts take slopes where runs give only forces or Berry phases, impose symmetry and sum rules, find the modes, and apply Gonze and Lee's formulas.", "caveats": ["In our tests r²SCAN's ε∞ was 7% above measurement in GaAs, but 29% in Cu₂O, whose band edge has d states."]}, "notes": ["Our DFT code calculated the response to a field and the vibrations at Γ by perturbation theory in RPBE, for the relaxed crystal."], "caution": "Some of these results are doubtful; see the notes after them.", "structure": {"cell": {"a": 12.72}, "sites": [["Cs", "8c", 0.25, 0.25, 0.25], ["Sn", "4a", 0, 0, 0], ["I", "24e", 0.2312, 0, 0]], "relaxed_in": "RPBE", "starting_structure": "a measured one from the Crystallography Open Database"}, "values": {"electronic_permittivity": 3.38, "static_permittivity": null, "refractive_index": 1.839, "birefringence": 0, "lowest_optical_vibration_at_Γ_in_cm⁻¹": -9, "highest_vibration_at_Γ_without_the_longitudinal_shift_in_cm⁻¹": 143, "highest_vibration_at_Γ_with_the_longitudinal_shift_in_cm⁻¹": 156}, "notes_on_the_results": {"notes": ["Electronic permittivity ε∞, with the ions held: 3.38. Well below the gap and above the vibrations, the mean gives a refractive index of 1.839. In RPBE, whose gaps are usually too narrow, the least direct gap is only 0.65 eV, so the index and the figures that follow from it may be too large. In our tests r²SCAN's ε∞ was 7% above measurement in GaAs, but 29% in Cu₂O, whose band edge has d states.", "Born charges in e, as means over directions: Cs +1.36, Sn +3.18, I −0.98 (principal values −1.57, −0.69 and −0.69).", "The static permittivity is too unsure to count as a result. A polar vibration, at 17 cm⁻¹, is too near zero to tell whether the crystal would distort, since for such a vibration a real frequency under 20 cm⁻¹ can't be told from an imaginary one. As calculated, the static permittivity would be 15.3.", "Optical vibrations at Γ, without the longitudinal shift, in cm⁻¹: 9i (×3), 17* (×3), 19 (×3), 41 (×3), 63 (×3), 74* (×3), 84 (×2), 108, 143* (×3). Those marked * are infrared-active. The lowest one's kinetic energy is 100% I, and the highest one's 73% Sn and 27% I. With the field that a long polar wave brings, the highest frequency in any direction is 156 cm⁻¹."], "on_the_method": {"caveats": ["In RPBE, whose gaps are usually too narrow, the least direct gap is only 0.65 eV, so the index and the figures that follow from it may be too large.", "The static permittivity is too unsure to count as a result. A polar vibration, at 17 cm⁻¹, is too near zero to tell whether the crystal would distort, since for such a vibration a real frequency under 20 cm⁻¹ can't be told from an imaginary one."]}}, "run_times": {"this_calculation": ["Our DFT code, RPBE DFPT Γ-point phonons, permittivity and Born charges with their ground state (9 atoms, 5×5×5 k-mesh, 5×5×5 k-mesh for the density and further k-points of its own for the field's response): 38 s on 16 vCPUs (AMD EPYC)."]}}